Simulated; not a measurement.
{"formula": "MnFeAl2", "space_group": "I4/mmm", "property": "optical response and colour of a metal", "method": {"name": "r²SCAN", "program": "dft", "known_error": "In our tests on 21 metals, its reflectance near 633 nm missed the measured one by 4 percentage points in the median, but by 19 to 28 in copper, TiN and AuAl₂, and in an earlier test by 38 in VN."}, "notes": ["The spectrum is that of independent particles, without local fields or spin–orbit coupling. The free electrons' damping isn't calculated, but taken as 0.1 eV. The transitions between bands are smeared by 0.1 eV, and their lifetimes, which would smooth peaks and dips, are left out.", "A reflectance is a flat surface's at normal incidence, and the colour is that of its mirror reflection in daylight. They and ε are means over polarisations. The film is free-standing and has that mean ε, and the sunlight is AM1.5G. The sphere is far smaller than the wavelength, and a value for a range is a mean over photon energy. The dip is the lowest clear local minimum from 390 to 750 nm, and its place is only rough.", "These are the figures of the magnetic order that is given, and can change much with that order. The plasma energy and colour can be far off if the moments are false.", "The lowest plasmon is taken as the first energy at which ε₁ rises through zero with an ε₂ under 2, or under 5 if that zero is sharp. The strongest peak of energy loss can lie far higher. Over 8 eV ε₁ often grazes zero, so the plasmon can be many eV wide, and another zero could have counted. Its energy hasn't been tested against measurement.", "The remaining notes are on the crystal's structure and ground state.", "r²SCAN can give a metal moments that are too large, or that the real one lacks, and can choose the wrong order."], "values": {"unscreened_plasma_energy_of_free_electrons_eV": 3.11, "polarisation_of_plasmon_and_onset": "none, as they are those of the mean ε", "lowest_plasmon_eV": 17.79, "interband_onset_eV": null, "reflectance_percent": {"450 nm": 50, "550 nm": 52, "633 nm": 54, "650 nm": 54}, "permittivity_at_633_nm": {"ε1": 2.5, "ε2": 22}, "dip_in_reflectance": {"wavelength_nm": 420, "reflectance_percent": 49}, "interband_ε2": {"0.5 eV": 58, "0.75 eV": 37, "1 eV": 35, "1.25 eV": 33, "1.5 eV": 31, "2 eV": 22, "3 eV": 16, "5 eV": 12}, "colour_CIELAB": {"L*": 78, "a*": 0, "b*": 3, "C*": 3}, "sunlight_absorbed_by_an_opaque_piece_percent": 44, "daylight_through_a_10_nm_film_percent": 22, "width_of_hyperbolic_range_eV": 0.0, "absorption_of_a_small_sphere_in_water_um2_per_um3": {"400 to 700 nm": 13, "700 to 1350 nm": 4.4}, "mean_interband_ε2_from_800_to_2500_nm": 36}, "structure": {"cell": {"a": 3.808, "c": 7.377}, "sites": [["Mn", "2a", 0, 0, 0], ["Fe", "2b", 0, 0, 0.5], ["Al", "4d", 0, 0.5, 0.25]], "relaxed_in": "r²SCAN", "starting_structure": "a calculated one from the Alexandria database"}, "ground_state": {"method": "r²SCAN", "program": "dft", "energy_above_hull_meV_per_atom": 0, "magnetic_order": "antiferromagnetic"}, "notes_on_the_results": {"notes": ["The free electrons' plasma energy is 3.11 eV (3.1 across c and 3.2 along c). The mean ε₁ first rises through zero at 0.38 eV, but with an ε₂ of 75 that is too damped to count as a plasmon. The lowest zero that is sharp, or has little loss, is the plasmon at 17.79 eV.", "Up to 8 eV, the mean ε₂ of the transitions between bands has local peaks of 64 at 0.4 eV and 12 at 5.0 eV. It is already over 1 at 0.3 eV, the lowest energy that is looked at, so no onset is given. A clear window, in which it stays under 1 just above the plasmon, is looked for only where the plasmon lies under 5 eV.", "At 633 nm, depending on the polarisation, it reflects 52% across c and 56% along c, a contrast of 3 points by the unrounded values.", "The absorption of a small sphere of it in water has no strong, clear peak between 0.5 and 5 eV, but rises to 41 μm² per μm³ by 5 eV. The sphere's plasmon needs ε₁ near −3.5 and a small ε₂.", "From 3.91 eV to 5.09 eV, ε₁ is negative for one polarisation and positive for another, and that is the widest of several such stretches. But to count as hyperbolic it has to be larger in size than ε₂ in both, and no such range is 0.05 eV wide. Within that stretch it comes nearest at 4.15 eV, where ε is 1.4 + 8.9i across c and −1.6 + 9.6i along c."]}, "run_times": {"this_property": ["r²SCAN single point with independent-particle optics (8 atoms, 810 k-points, 54 empty bands, spin-polarised): 19 min on 4 vCPUs (AMD EPYC)."]}}